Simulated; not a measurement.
{"formula": "Ag2CuAuF6", "space_group": "P-1", "property": "dielectric response", "method": {"name": "r²SCAN finite displacements for the vibrations and the Born charges, by forces and Berry phases, and HSE06 perturbation theory for the electronic permittivity, at 0 K, in its magnetic order", "program": "dft", "known_error": "In our tests of this method on magnetic insulators in which HSE06 gave a value, most of them with a U, the electronic permittivity was typically 5% from the measured one (12 crystals, whose mean errors reached 10%), and the static one typically 7% (15, many measured at room temperature, whose mean errors reached 21%), but no tested crystal had a moment on a 4d or 5d metal."}, "notes": ["Perturbation theory here doesn't take r²SCAN with spin, so the electronic permittivity is HSE06's, on the same structure.", "The indices and the reflectance, at normal incidence, hold well below the gap and above the vibrations, and the polarisability is by Clausius and Mossotti's relation. A single permittivity is a mean over directions, and the single index and the reflectance follow from the mean electronic permittivity. The principal indices are listed lowest first, and the birefringence is their spread.", "Tensors have x along a and y in the plane of a and b, and a Born tensor is that of the atom at its site's listed position, with a row for each direction of the field. An element's sites are numbered in the structure's order.", "The listed frequencies are harmonic, at Γ and transverse, with each degenerate set given once. Stability away from Γ wasn't calculated.", "The values leave out spin–orbit coupling.", "The remaining notes are on the crystal's structure and ground state.", "r²SCAN can choose the wrong magnetic order, or give one to a crystal that really has none."], "caution": "Some of these results are doubtful; see the notes after them.", "values": {"static_permittivity": 7.49, "electronic_permittivity": 3.37, "ionic_permittivity": 4.12, "refractive_index": 1.83, "principal_refractive_indices": [1.761, 1.846, 1.895], "birefringence": 0.135, "reflectance_below_the_gap": 0.087, "electronic_polarisability_Å3_per_formula_unit": 14.3, "static_permittivity_tensor": [[6.66, 0.51, -0.97], [0.51, 8.47, -0.86], [-0.97, -0.86, 7.35]], "electronic_permittivity_tensor": [[3.47, 0.07, 0.18], [0.07, 3.31, -0.13], [0.18, -0.13, 3.32]], "born_charges_e": [{"site": "Ag", "mean": 1.36, "tensor": [[1.37, 0.1, 0.24], [0.01, 1.31, 0.02], [0.28, 0.03, 1.39]]}, {"site": "Cu", "mean": 2.16, "tensor": [[2.38, 0.17, 0.19], [0, 2.41, 0.04], [0.34, -0.09, 1.69]]}, {"site": "Au", "mean": 2.06, "tensor": [[2.27, 0.87, 0.56], [0.79, 1.82, -0.58], [0.41, -0.73, 2.09]]}, {"site": "F1", "mean": -1.18, "tensor": [[-1.59, -0.67, -0.04], [-0.43, -1.25, 0.13], [0.21, 0.24, -0.69]]}, {"site": "F2", "mean": -1.15, "tensor": [[-0.94, -0.33, -0.08], [-0.32, -1.42, -0.08], [-0.26, -0.12, -1.09]]}, {"site": "F3", "mean": -1.14, "tensor": [[-1.16, 0.38, -0.49], [0.34, -0.76, 0.2], [-0.6, 0.26, -1.5]]}], "infrared_active_frequencies_cm-1": [64, 86, 88, 114, 125, 153, 166, 185, 213, 254, 284, 303, 407, 480, 490], "permittivity_that_each_adds": [0.95, 0.45, 0.04, 0.42, 0.15, 0.06, 0.28, 0.44, 0.04, 0.1, 0.29, 0.14, 0.33, 0.25, 0.18], "other_optical_frequencies_cm-1": [45, 69, 93, 118, 144, 162, 181, 221, 260, 291, 394, 465], "highest_polar_longitudinal_frequency_cm-1": 550}, "structure": {"cell": {"a": 5.114, "b": 5.665, "c": 5.63, "alpha": 116.84, "beta": 89.62, "gamma": 108.71}, "sites": [["Ag", "2i", 0.3011, 0.4908, 0.7092], ["Cu", "1a", 0, 0, 0], ["Au", "1f", 0.5, 0, 0.5], ["F", "2i", 0.1156, 0.8016, 0.5841], ["F", "2i", 0.2548, 0.3573, 0.0796], ["F", "2i", 0.2859, 0.9154, 0.1352]], "relaxed_in": "r²SCAN", "starting_structure": "a calculated one from the Alexandria database"}, "ground_state": {"method": "r²SCAN", "program": "dft", "energy_above_hull_meV_per_atom": 68, "magnetic_order": "antiferromagnetic"}, "notes_on_the_results": {"notes": ["Of the 4.12 that the ions add to the mean permittivity, 0.95 comes from the vibration at 64 cm⁻¹ (kinetic energy 61% Ag and 26% Au), 0.45 from that at 86 cm⁻¹ (49% Ag, 22% F, 19% Au and 10% Cu) and 0.44 from that at 185 cm⁻¹ (49% Cu and 49% F). The polar vibrations' mean frequency, weighted by what each adds and taken over inverse squares, is 104 cm⁻¹.", "The lowest optical vibration's kinetic energy is 86% Ag and 14% F, and the highest one's 65% F and 34% Cu.", "Where the gap without exact exchange is narrow or closed, as it is here, HSE06's electronic permittivity can be far off.", "The structure's symmetry forbids piezoelectricity.", "For comparison, the crystal was relaxed again and calculated wholly in PBEsol, with a U of 2.5 eV on Au and 7 eV on Cu. Its volume there is 0.9% smaller. Its gap on the k-mesh is then 0.61 eV. That gives a mean electronic permittivity of 5.81 and a static one of 10.3, with the lowest vibration at 62 cm⁻¹. That relaxation, and any run in PBEsol with phonons or Berry phases, count in this record's times, but not in its values.", "The remaining notes are on the crystal's structure and ground state.", "Without a U, the gap in r²SCAN of a compound with moments on an open d shell can be several times too narrow."]}, "run_times": {"this_property": ["r²SCAN finite-difference Γ-point phonons with their ground state (20 atoms, 90 k-points, spin-polarised): 18 min on 16 vCPUs (Intel Xeon).", "r²SCAN single point with Berry-phase polarisation, 31 runs (20 atoms, 210 k-points, spin-polarised): 43 s to 3.4 min each on 16 vCPUs, summing to 65 min.", "HSE06 single point (20 atoms, 36 k-points, spin-polarised): 62 s on 16 vCPUs (Intel Xeon).", "HSE06 DFPT permittivity and Born charges with their ground state (20 atoms, 36 k-points, further k-points of its own for the field's response, spin-polarised): 7.9 min on 32 vCPUs (AMD EPYC).", "PBEsol+U single point, 4 runs (20 atoms, spin-polarised): from 18 s (3×3×3 k-mesh, light settings) to 31 s (40 k-points) on 4 vCPUs (Intel Xeon), summing to 93 s.", "PBEsol+U single point, 2 runs (20 atoms, spin-polarised): 21 s (192 k-points) and 29 s (144 k-points) on 16 vCPUs (Intel Xeon).", "PBEsol+U search for the lowest filling of the orbitals, 2 runs (20 atoms, 12 k-points, spin-polarised, light settings): 25 to 37 s each on 4 vCPUs (Intel Xeon).", "PBEsol+U relaxation (20 atoms, 75 k-points, spin-polarised, 8 steps): 27 s on 16 vCPUs (Intel Xeon).", "PBEsol+U single point with band energies, 3 runs (20 atoms, 144 k-points, spin-polarised): from 27 s (bands at 22 k-points) to 54 s (bands at 245 k-points) on 16 vCPUs (Intel Xeon), summing to 2.0 min.", "PBEsol+U DFPT Γ-point phonons, permittivity and Born charges with their ground state (20 atoms, 144 k-points, further k-points of its own for the field's response, spin-polarised): 11 min on 16 vCPUs (Intel Xeon).", "Together these used 31 vCPU-hours."]}}